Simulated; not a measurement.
{"formula": "TlBi2Cl7", "space_group": "P-1", "property": "surface energy and band edges", "of": {"face": "(1 0 0)", "termination": "Cl, with Tl (out of TlCl) at 1.03 Å and Cl at 1.66 Å beneath it as cut"}, "method": {"name": "r²SCAN+rVV10 on a slab, with HSE06 for the band edges that are marked so", "program": "dft", "known_error": "In our tests on ten faces, ionisation energies were on average 0.4 eV off in HSE06 and 0.8 in r²SCAN, and up to 1.1 and 1.7 too low (MgO), and seven faces' affinities 0.3 and 0.4 eV off on average, and up to 0.9 and 1.2; the surface energy is untested."}, "notes": ["The band edges are the crystal's own, and leave out the face's states in the gap.", "The cut isn't flat, but goes round some atoms.", "The cut breaks 8.9 Tl–Cl (3.26 to 3.55 Å) bonds per nm², besides 2.2 Bi–Cl (3.10 Å) and 2.2 Tl–Cl (3.89 Å) contacts, for the two new faces together.", "The slab is bare and stoichiometric. A learned potential (PET-OMat) chose its cut and starting positions, from which r²SCAN+rVV10 relaxed it, with its middle held. A reconstruction may have been missed.", "The remaining notes are on the crystal's structure and ground state.", "Without spin–orbit coupling, the gap in r²SCAN+rVV10 of a compound of Pb, Bi or Po can be far wider than the real one, as it is in PbTe and Bi₂Te₃.", "With spin–orbit coupling a gap in r²SCAN+rVV10 is usually too narrow, so it needn't be nearer the real one than the gap without."], "values": {"surface_energy_J_per_m2": 0.21, "ionisation_energy_eV": 7.43, "electron_affinity_eV": 3.86, "ionisation_energy_hse06_eV": 7.8, "electron_affinity_hse06_eV": 3.69, "gap_at_face_eV": 3.44, "empty_surface_states_below_conduction_bottom_eV": 0.14, "tensile_surface_stress_averaged_over_directions_N_per_m": -0.1, "outer_atoms_move_out_from_slab_middle_A": {"Cl": 0.0}}, "structure": {"cell": {"a": 6.844, "b": 8.696, "c": 10.667, "alpha": 75.38, "beta": 72.25, "gamma": 73.34}, "sites": [["Tl", "2i", 0.0748, 0.165, 0.128], ["Bi", "2i", 0.318, 0.6292, 0.1637], ["Bi", "2i", 0.4215, 0.2538, 0.53], ["Cl", "2i", 0.0874, 0.2463, 0.8026], ["Cl", "2i", 0.1738, 0.3479, 0.3612], ["Cl", "2i", 0.2556, 0.4893, 0.9865], ["Cl", "2i", 0.2775, 0.8497, 0.326], ["Cl", "2i", 0.3027, 0.9467, 0.6231], ["Cl", "2i", 0.3595, 0.8708, 0.969], ["Cl", "2i", 0.3527, 0.5462, 0.6485]], "relaxed_in": "r²SCAN+rVV10", "starting_structure": "a calculated one from the Materials Project", "slab": {"atoms": 60, "thickness_A": 19.0, "surface_cell": {"a": 8.7, "b": 10.67, "gamma": 75.4}}}, "ground_state": {"method": "r²SCAN+rVV10", "program": "dft", "energy_above_hull_meV_per_atom": 0, "magnetic_order": "none"}, "notes_on_the_results": {"notes": ["The values leave out spin–orbit coupling, which takes the crystal's gap from 3.58 to 2.81 eV, and can move both band edges.", "Another cut of this face gives 0.23 J/m²."]}, "run_times": {"this_property": ["The learned potential PET-OMat, first guess at the structure, which DFT may not use (20 atoms): 11 s on 4 vCPUs (Intel Xeon).", "The learned potential PET-OMat, screening and relaxations of candidate slabs, 3 runs (at most 128 atoms): from 79 s (1 face) to 5.6 min (13 faces) on 16 vCPUs (Intel Xeon), summing to 8.4 min.", "r²SCAN+rVV10 relaxation in a fixed cell, 9 runs (cell with vacuum): from 20 s (40 atoms, 6 k-points, 9 steps) to 1.9 min (60 atoms, 4 k-points, 10 steps) on 16 vCPUs, summing to 8.5 min.", "r²SCAN+rVV10 single point, 16 runs: from 4 s (20 atoms, 30 k-points) to 73 s (100 atoms, 6 k-points, cell with vacuum) on 16 vCPUs, summing to 5.6 min.", "r²SCAN+rVV10 single point with band energies, 5 runs: from 8 s (20 atoms, 18 k-points, bands at 1 k-point) to 2.4 min (100 atoms, 6 k-points, bands at 17 k-points, cell with vacuum) on 16 vCPUs, summing to 5.4 min.", "r²SCAN+rVV10 single point with band energies (20 atoms, 12 k-points, bands at 1 k-point): 9 s on 4 vCPUs (Intel Xeon).", "HSE06 single point with band energies (20 atoms, 12 k-points, bands at 2 k-points): 34 s on 16 vCPUs (Intel Xeon).", "HSE06 single point, 4 runs (cell with vacuum): from 36 s to 1.9 min (both of those: 40 atoms, 4 k-points) on 16 vCPUs, summing to 4.5 min.", "Together these used 8.8 vCPU-hours.", "These runs were for 5 cuts of its faces together."]}}